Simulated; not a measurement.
{"formula": "Sc5Pd6Ga", "space_group": "Immm", "property": "electric field gradients and quadrupole couplings", "method": {"name": "r²SCAN", "program": "our DFT code", "known_error": "In our tests on 74 crystals, 83 quadrupole couplings of various elements lay typically 10% from the measured ones, and within 25% four times in five, though small ones can be far off."}, "notes": ["The gradients are for atoms at rest. Vzz is the tensor's principal value of largest size. A coupling is the size of eQVzz/h, for the isotope's tabulated quadrupole moment Q (Stone, IAEA, INDC(NDS)-0833, 2021). A site's number counts its element's sites in the structure's order."], "caution": "Some of these results are doubtful; see the notes after them.", "structure": {"cell": {"a": 4.601, "b": 6.557, "c": 13.737}, "sites": [["Sc", "2a", 0, 0, 0], ["Sc", "4i", 0, 0, 0.3413], ["Sc", "4j", 0.5, 0, 0.1698], ["Pd", "4h", 0, 0.2603, 0.5], ["Pd", "8l", 0, 0.2511, 0.1661], ["Ga", "2d", 0.5, 0, 0.5]], "relaxed_in": "r²SCAN", "starting_structure": "a calculated one from the Alexandria database"}, "values": {"sites": {"Sc1": {"Vzz_1e21_V_per_m2": -2.15, "asymmetry": 0.28, "isotope": "45Sc", "quadrupole_coupling_size_MHz": 11.5, "highest_NQR_line_MHz": 2.44}, "Sc2": {"Vzz_1e21_V_per_m2": -0.49, "asymmetry": 0.93, "isotope": "45Sc", "quadrupole_coupling_size_MHz": 2.62, "highest_NQR_line_MHz": 0.509}, "Sc3": {"Vzz_1e21_V_per_m2": null}, "Pd1": {"Vzz_1e21_V_per_m2": 5.27, "asymmetry": 0.48, "isotope": "105Pd", "quadrupole_coupling_size_MHz": 84.2, "highest_NQR_line_MHz": 24.2}, "Pd2": {"Vzz_1e21_V_per_m2": -3.95, "asymmetry": 0.33, "isotope": "105Pd", "quadrupole_coupling_size_MHz": 63.1, "highest_NQR_line_MHz": 18.6}, "Ga": {"Vzz_1e21_V_per_m2": 1.36, "asymmetry": 0.54, "Vzz_axis": "along b", "isotope": "69Ga", "quadrupole_coupling_size_MHz": 5.63, "highest_NQR_line_MHz": 2.95}}}, "ground_state": {"method": "r²SCAN", "program": "our DFT code", "energy_above_hull_meV_per_atom": 36, "magnetic_order": "none"}, "notes_on_the_results": {"notes": ["In 10²¹ V/m², Vzz comes out as +0.05 (asymmetry 0.55) at Sc3. That isn't given as a value, since it changes much with the k-points.", "At Ga, a coarser mesh of k-points changes the gradient by 7%.", "By Löwdin's projections, Ga's p orbital along the axis of Vzz holds 0.85 electrons, and the two across it 0.90 each on average. These counts move charge from anions to cations, so they compare only between sites with like neighbours, and to about 0.03 electron. In our tests an imbalance of under 0.2 electron followed the gradient poorly.", "The gradient at Pd1 and Pd2 is what is left of large parts that cancel. In our repeats of gradients over 0.3 × 10²¹ V/m² that passed our other checks, our DFT code's and VASP's sizes differed by over a quarter at 3 of 36 sites of Pd and 12 of 55 of Pt.", "At Sc1, Sc2, Pd1 and Pd2, a coarser mesh of k-points may change the gradient by up to a quarter, or by 0.04 × 10²¹ V/m² where it is small.", "Where the asymmetry is near 1, Vzz's sign and axis say little."]}, "run_times": {"this_property": ["Our DFT code, r²SCAN single point with electric field gradients, 2 runs (12 atoms): 10 s (432 k-points) and 22 s (960 k-points) on 16 vCPUs (AMD EPYC).", "Our DFT code, r²SCAN single point (12 atoms, 432 k-points): 17 s on 16 vCPUs (AMD EPYC).", "Together these used 13 vCPU-minutes."]}}